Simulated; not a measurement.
{"material": "amorphous Al₀.₈In₀.₂O₁.₅ on GaN", "family": "amorphous insulators on GaN and silicon carbide", "design": {"channel": "GaN", "host": "Al", "guest": "In", "share": 0.2, "nitrogen": 0}, "what": "one periodic stack of amorphous Al₀.₈In₀.₂O₁.₅ and GaN(0001), with two interfaces", "formula": "Al40Ga120In10H18N120O84", "method": "Quenched from the melt with the learned potential PET-MAD, and partly relaxed in r²SCAN with the channel's inner planes held. The barriers use this stack's line-up, HSE06 edges for the channel, and dielectric-dependent PBE0 edges for the vibrating glass. The channel is two mirrored halves, whose backs are capped with hydrogen and face each other across a gap.", "check_against_measurements": {"summary": "Barriers for holes were compared with 18 photoemission values from three groups, mostly of simple oxides on GaN. A change of insulator within one group's values was 0.63 eV off, against 1.03 eV for predicting no change, but among the metal oxides alone it was hardly better than predicting no change. Barriers for electrons failed the same check (1.6 eV off, no better than no change), and oxynitrides, the interface's own dipole and the other properties are unchecked.", "properties": {"barrier for holes": {"bar": "missed, with an error in a change of 0.63 eV, where 0.5 was allowed and predicting no change gives 1.03", "least_change_taken_as_resolved": "0.65 eV"}}, "failed": {"barrier for electrons": "an error in a change of 1.63 eV, against a bar of 0.50 and 1.60 for predicting no change"}}, "known_limit": "Against 12 measured cases on GaN and SiC, ten of this method's conduction edges were within about 0.8 eV, as often high as low. MgO's was about 3 eV too low, and that of an oxide of Al and Ti 1.5 eV too high. So a change in the barrier for electrons between insulators was no better than predicting none.", "caveats": ["By our own rule, a cell is partly crystallised if its cations' strongest Bragg peak is over half a perfect crystal's. Glassy ones have 0.15 to 0.4 of it, and some lie between.", "The hybrid's gaps of these glasses can miss those of real films by about 2 eV either way. Silica's is 9.9 eV against a measured 8.9 (Afanas'ev and Stesmans, 2000), and MgO's barriers on GaN are 2.3 eV for holes and 0.1 for electrons, against a measured 1.2 and 2.8 (Supardan and colleagues, 2019)."], "against_photoemission": "This very pair wasn't compared. In the check's Al₂O₃ on GaN, the insulator's conduction edge over the channel's valence edge is 0.13 eV above the median of 3 series of measurements (whose values span 0.8 eV), and the barrier for holes is within 0.1 eV of the median of 2 series of measurements (whose values span 0.8 eV). This design may miss by another amount.", "quench_ps": 13.8, "partly_crystallised": false, "strongest_bragg_peak_of_the_cations": 0.163, "barriers_ev": {"electrons": 1.005, "holes": 1.415}, "r2scan_gap_at_one_k_point_ev": 1.992, "largest_force_left_ev_angstrom": 0.07, "structure_from_learned_potential": {"lattice_angstrom": [[9.567, 5.524, 0.0], [-9.567, 5.524, 0.0], [0.0, 0.0, 45.673]], "sites_fractional": [["Ga", 0.9994, 0.4983, 0.6131], ["Ga", 0.1711, 0.8324, 0.6137], ["Ga", 0.001, 0.999, 0.6148], ["Ga", 0.1616, 0.3303, 0.6125], ["Ga", 0.3297, 0.6607, 0.6153], ["Ga", 0.3337, 0.1706, 0.6142], ["Ga", 0.5014, 0.5024, 0.6147], ["Ga", 0.662, 0.8293, 0.6174], ["Ga", 0.4993, 0.0003, 0.6123], ["Ga", 0.6673, 0.3328, 0.6136], ["Ga", 0.8336, 0.6672, 0.6125], ["Ga", 0.8252, 0.1622, 0.6142], ["N", 0.1665, 0.6631, 0.5995], ["N", 0.3328, 0.0029, 0.6003], ["N", 0.1647, 0.1657, 0.5996], ["N", 0.3313, 0.4964, 0.6008], ["N", 0.4965, 0.8294, 0.601], ["N", 0.5014, 0.336, 0.6002], ["N", 0.6668, 0.6678, 0.5999], ["N", 0.8307, 0.9969, 0.6021], ["N", 0.6648, 0.1654, 0.5988], ["N", 0.8339, 0.5, 0.5999], ["N", 0.0035, 0.834, 0.6004], ["N", 0.9942, 0.3287, 0.5999], ["Ga", 0.1671, 0.6662, 0.5573], ["Ga", 0.3332, 0.0007, 0.5574], ["Ga", 0.1664, 0.1662, 0.5573], ["Ga", 0.3336, 0.4999, 0.5577], ["Ga", 0.5, 0.8322, 0.5581], ["Ga", 0.5002, 0.334, 0.5577], ["Ga", 0.6664, 0.6672, 0.5576], ["Ga", 0.8326, 0.999, 0.5585], ["Ga", 0.6668, 0.1668, 0.5568], ["Ga", 0.8333, 0.4999, 0.5572], ["Ga", 0.0008, 0.8338, 0.5576], ["Ga", 0.9989, 0.3325, 0.5572], ["N", 0.0, 0.5, 0.5434], ["N", 0.1667, 0.8333, 0.5434], ["N", 0.0, 0.0, 0.5434], ["N", 0.1667, 0.3333, 0.5434], ["N", 0.3333, 0.6667, 0.5434], ["N", 0.3333, 0.1667, 0.5434], ["N", 0.5, 0.5, 0.5434], ["N", 0.6667, 0.8333, 0.5434], ["N", 0.5, 0.0, 0.5434], ["N", 0.6667, 0.3333, 0.5434], ["N", 0.8333, 0.6667, 0.5434], ["N", 0.8333, 0.1667, 0.5434], ["Ga", 0.0, 0.5, 0.5006], ["Ga", 0.1667, 0.8333, 0.5006], ["Ga", 0.0, 0.0, 0.5006], ["Ga", 0.1667, 0.3333, 0.5006], ["Ga", 0.3333, 0.6667, 0.5006], ["Ga", 0.3333, 0.1667, 0.5006], ["Ga", 0.5, 0.5, 0.5006], ["Ga", 0.6667, 0.8333, 0.5006], ["Ga", 0.5, 0.0, 0.5006], ["Ga", 0.6667, 0.3333, 0.5006], ["Ga", 0.8333, 0.6667, 0.5006], ["Ga", 0.8333, 0.1667, 0.5006], ["N", 0.1667, 0.6667, 0.4866], ["N", 0.3333, 1.0, 0.4866], ["N", 0.1667, 0.1667, 0.4866], ["N", 0.3333, 0.5, 0.4866], ["N", 0.5, 0.8333, 0.4866], ["N", 0.5, 0.3333, 0.4866], ["N", 0.6667, 0.6667, 0.4866], ["N", 0.8333, 1.0, 0.4866], ["N", 0.6667, 0.1667, 0.4866], ["N", 0.8333, 0.5, 0.4866], ["N", 0.0, 0.8333, 0.4866], ["N", 1.0, 0.3333, 0.4866], ["Ga", 0.1667, 0.6667, 0.4437], ["Ga", 0.3333, 1.0, 0.4437], ["Ga", 0.1667, 0.1667, 0.4437], ["Ga", 0.3333, 0.5, 0.4437], ["Ga", 0.5, 0.8333, 0.4437], ["Ga", 0.5, 0.3333, 0.4437], ["Ga", 0.6667, 0.6667, 0.4437], ["Ga", 0.8333, 1.0, 0.4437], ["Ga", 0.6667, 0.1667, 0.4437], ["Ga", 0.8333, 0.5, 0.4437], ["Ga", 0.0, 0.8333, 0.4437], ["Ga", 1.0, 0.3333, 0.4437], ["N", 0.0, 0.5, 0.4297], ["N", 0.1667, 0.8333, 0.4297], ["N", 0.0, 0.0, 0.4297], ["N", 0.1667, 0.3333, 0.4297], ["N", 0.3333, 0.6667, 0.4297], ["N", 0.3333, 0.1667, 0.4297], ["N", 0.5, 0.5, 0.4297], ["N", 0.6667, 0.8333, 0.4297], ["N", 0.5, 0.0, 0.4297], ["N", 0.6667, 0.3333, 0.4297], ["N", 0.8333, 0.6667, 0.4297], ["N", 0.8333, 0.1667, 0.4297], ["Ga", 0.0, 0.5, 0.3869], ["Ga", 0.1667, 0.8333, 0.3869], ["Ga", 0.0, 0.0, 0.3869], ["Ga", 0.1667, 0.3333, 0.3869], ["Ga", 0.3333, 0.6667, 0.3869], ["Ga", 0.3333, 0.1667, 0.3869], ["Ga", 0.5, 0.5, 0.3869], ["Ga", 0.6667, 0.8333, 0.3869], ["Ga", 0.5, 0.0, 0.3869], ["Ga", 0.6667, 0.3333, 0.3869], ["Ga", 0.8333, 0.6667, 0.3869], ["Ga", 0.8333, 0.1667, 0.3869], ["N", 0.1667, 0.6667, 0.3728], ["N", 0.3333, 1.0, 0.3728], ["N", 0.1667, 0.1667, 0.3728], ["N", 0.3333, 0.5, 0.3728], ["N", 0.5, 0.8333, 0.3728], ["N", 0.5, 0.3333, 0.3728], ["N", 0.6667, 0.6667, 0.3728], ["N", 0.8333, 1.0, 0.3728], ["N", 0.6667, 0.1667, 0.3728], ["N", 0.8333, 0.5, 0.3728], ["N", 0.0, 0.8333, 0.3728], ["N", 1.0, 0.3333, 0.3728], ["H", 0.3333, 1.0, 0.3505], ["H", 0.1667, 0.1667, 0.3505], ["H", 0.3333, 0.5, 0.3505], ["H", 0.5, 0.8333, 0.3505], ["H", 0.6667, 0.6667, 0.3505], ["H", 0.6667, 0.1667, 0.3505], ["H", 0.8333, 0.5, 0.3505], ["H", 0.0, 0.8333, 0.3505], ["H", 1.0, 0.3333, 0.3505], ["Ga", 0.0055, 0.5006, 0.9979], ["Ga", 0.171, 0.8294, 0.0026], ["Ga", 0.0025, 0.0014, 0.0015], ["Ga", 0.1787, 0.3387, 0.9999], ["Ga", 0.3431, 0.6655, 0.999], ["Ga", 0.3326, 0.1612, 0.0008], ["Ga", 0.5113, 0.5029, 0.0004], ["Ga", 0.6701, 0.8408, 0.0046], ["Ga", 0.502, 0.005, 0.9994], ["Ga", 0.6746, 0.3329, 0.0029], ["Ga", 0.8393, 0.6651, 0.0005], ["Ga", 0.8389, 0.1671, 0.9975], ["N", 0.175, 0.6634, 0.0141], ["N", 0.3354, 0.9988, 0.0153], ["N", 0.1701, 0.1685, 0.0144], ["N", 0.3435, 0.5013, 0.0146], ["N", 0.4985, 0.8373, 0.0143], ["N", 0.5018, 0.3303, 0.0134], ["N", 0.6746, 0.6715, 0.0149], ["N", 0.8395, 0.0057, 0.0154], ["N", 0.6722, 0.164, 0.0138], ["N", 0.8397, 0.4997, 0.0154], ["N", 0.0038, 0.8343, 0.014], ["N", 0.0064, 0.3332, 0.012], ["Ga", 0.1676, 0.6651, 0.0566], ["Ga", 0.3339, 0.9999, 0.0574], ["Ga", 0.1672, 0.1674, 0.057], ["Ga", 0.3344, 0.5003, 0.057], ["Ga", 0.4981, 0.8336, 0.057], ["Ga", 0.4997, 0.333, 0.0568], ["Ga", 0.6679, 0.6668, 0.0573], ["Ga", 0.8348, 0.002, 0.0575], ["Ga", 0.6676, 0.1653, 0.0567], ["Ga", 0.8351, 0.5004, 0.0573], ["Ga", 0.0001, 0.8333, 0.057], ["Ga", 0.0005, 0.3333, 0.0556], ["N", 0.0, 0.5, 0.0709], ["N", 0.1667, 0.8333, 0.0709], ["N", 0.0, 0.0, 0.0709], ["N", 0.1667, 0.3333, 0.0709], ["N", 0.3333, 0.6667, 0.0709], ["N", 0.3333, 0.1667, 0.0709], ["N", 0.5, 0.5, 0.0709], ["N", 0.6667, 0.8333, 0.0709], ["N", 0.5, 0.0, 0.0709], ["N", 0.6667, 0.3333, 0.0709], ["N", 0.8333, 0.6667, 0.0709], ["N", 0.8333, 0.1667, 0.0709], ["Ga", 0.0, 0.5, 0.1137], ["Ga", 0.1667, 0.8333, 0.1137], ["Ga", 0.0, 0.0, 0.1137], ["Ga", 0.1667, 0.3333, 0.1137], ["Ga", 0.3333, 0.6667, 0.1137], ["Ga", 0.3333, 0.1667, 0.1137], ["Ga", 0.5, 0.5, 0.1137], ["Ga", 0.6667, 0.8333, 0.1137], ["Ga", 0.5, 0.0, 0.1137], ["Ga", 0.6667, 0.3333, 0.1137], ["Ga", 0.8333, 0.6667, 0.1137], ["Ga", 0.8333, 0.1667, 0.1137], ["N", 0.1667, 0.6667, 0.1277], ["N", 0.3333, 1.0, 0.1277], ["N", 0.1667, 0.1667, 0.1277], ["N", 0.3333, 0.5, 0.1277], ["N", 0.5, 0.8333, 0.1277], ["N", 0.5, 0.3333, 0.1277], ["N", 0.6667, 0.6667, 0.1277], ["N", 0.8333, 1.0, 0.1277], ["N", 0.6667, 0.1667, 0.1277], ["N", 0.8333, 0.5, 0.1277], ["N", 0.0, 0.8333, 0.1277], ["N", 1.0, 0.3333, 0.1277], ["Ga", 0.1667, 0.6667, 0.1706], ["Ga", 0.3333, 1.0, 0.1706], ["Ga", 0.1667, 0.1667, 0.1706], ["Ga", 0.3333, 0.5, 0.1706], ["Ga", 0.5, 0.8333, 0.1706], ["Ga", 0.5, 0.3333, 0.1706], ["Ga", 0.6667, 0.6667, 0.1706], ["Ga", 0.8333, 1.0, 0.1706], ["Ga", 0.6667, 0.1667, 0.1706], ["Ga", 0.8333, 0.5, 0.1706], ["Ga", 0.0, 0.8333, 0.1706], ["Ga", 1.0, 0.3333, 0.1706], ["N", 0.0, 0.5, 0.1846], ["N", 0.1667, 0.8333, 0.1846], ["N", 0.0, 0.0, 0.1846], ["N", 0.1667, 0.3333, 0.1846], ["N", 0.3333, 0.6667, 0.1846], ["N", 0.3333, 0.1667, 0.1846], ["N", 0.5, 0.5, 0.1846], ["N", 0.6667, 0.8333, 0.1846], ["N", 0.5, 0.0, 0.1846], ["N", 0.6667, 0.3333, 0.1846], ["N", 0.8333, 0.6667, 0.1846], ["N", 0.8333, 0.1667, 0.1846], ["Ga", 0.0, 0.5, 0.2275], ["Ga", 0.1667, 0.8333, 0.2275], ["Ga", 0.0, 0.0, 0.2275], ["Ga", 0.1667, 0.3333, 0.2275], ["Ga", 0.3333, 0.6667, 0.2275], ["Ga", 0.3333, 0.1667, 0.2275], ["Ga", 0.5, 0.5, 0.2275], ["Ga", 0.6667, 0.8333, 0.2275], ["Ga", 0.5, 0.0, 0.2275], ["Ga", 0.6667, 0.3333, 0.2275], ["Ga", 0.8333, 0.6667, 0.2275], ["Ga", 0.8333, 0.1667, 0.2275], ["N", 0.1667, 0.6667, 0.2415], ["N", 0.3333, 1.0, 0.2415], ["N", 0.1667, 0.1667, 0.2415], ["N", 0.3333, 0.5, 0.2415], ["N", 0.5, 0.8333, 0.2415], ["N", 0.5, 0.3333, 0.2415], ["N", 0.6667, 0.6667, 0.2415], ["N", 0.8333, 1.0, 0.2415], ["N", 0.6667, 0.1667, 0.2415], ["N", 0.8333, 0.5, 0.2415], ["N", 0.0, 0.8333, 0.2415], ["N", 1.0, 0.3333, 0.2415], ["H", 0.3333, 1.0, 0.2638], ["H", 0.1667, 0.1667, 0.2638], ["H", 0.3333, 0.5, 0.2638], ["H", 0.5, 0.8333, 0.2638], ["H", 0.6667, 0.6667, 0.2638], ["H", 0.6667, 0.1667, 0.2638], ["H", 0.8333, 0.5, 0.2638], ["H", 0.0, 0.8333, 0.2638], ["H", 1.0, 0.3333, 0.2638], ["O", 0.0775, 0.4873, 0.8601], ["O", 0.2286, 0.4929, 0.8044], ["O", 0.1165, 0.6707, 0.8123], ["O", 0.9409, 0.3632, 0.8158], ["O", 0.1824, 0.9264, 0.801], ["O", 0.5318, 0.1969, 0.6989], ["Al", 0.6413, 0.1588, 0.6727], ["O", 0.8302, 0.1434, 0.957], ["O", 0.1777, 0.1607, 0.9102], ["O", 0.5209, 0.5252, 0.6553], ["Al", 0.5851, 0.7008, 0.946], ["O", 0.6563, 0.5493, 0.7008], ["O", 0.1082, 0.658, 0.9091], ["O", 0.5128, 0.0095, 0.6526], ["Al", 0.0406, 0.0989, 0.8311], ["Al", 0.5338, 0.5296, 0.7646], ["Al", 0.1591, 0.0567, 0.7848], ["O", 0.9075, 0.3253, 0.7541], ["Al", 0.8198, 0.1859, 0.9195], ["O", 0.3216, 0.6481, 0.6561], ["O", 0.8539, 0.6338, 0.9611], ["O", 0.6819, 0.334, 0.9625], ["Al", 0.9051, 0.7974, 0.8448], ["O", 0.9898, 0.0271, 0.7949], ["O", 0.0159, 0.8147, 0.9182], ["Al", 0.2049, 0.8353, 0.8299], ["O", 0.1724, 0.0817, 0.8494], ["Al", 0.3018, 0.9744, 0.9443], ["O", 0.8922, 0.7424, 0.8087], ["O", 0.2197, 0.2214, 0.8036], ["O", 0.4845, 0.636, 0.8501], ["O", 0.7861, 0.5516, 0.9101], ["Al", 0.0271, 0.6725, 0.9435], ["O", 0.9806, 0.3084, 0.7052], ["O", 0.9999, 0.4842, 0.654], ["O", 0.7632, 0.3574, 0.8607], ["O", 0.2097, 0.4561, 0.9076], ["In", 0.7974, 0.5926, 0.7362], ["O", 0.8148, 0.8275, 0.6982], ["O", 0.0264, 0.5248, 0.9591], ["O", 0.6208, 0.8801, 0.8796], ["Al", 0.1646, 0.1636, 0.9463], ["Al", 0.8948, 0.3032, 0.8555], ["O", 0.3596, 0.3994, 0.7547], ["O", 0.199, 0.5665, 0.724], ["Al", 0.8432, 0.7309, 0.9077], ["O", 0.6925, 0.2946, 0.8001], ["O", 0.4974, 0.1209, 0.7598], ["Al", 0.1593, 0.8889, 0.7345], ["In", 0.5285, 0.0132, 0.8702], ["Al", 0.1435, 0.8229, 0.8937], ["O", 0.3547, 0.3531, 0.8538], ["O", 0.0773, 0.8559, 0.6999], ["O", 0.3105, 0.9478, 0.9067], ["O", 0.4743, 0.2929, 0.8101], ["Al", 0.4945, 0.4906, 0.8354], ["Al", 0.5778, 0.1985, 0.9367], ["O", 0.1061, 0.2584, 0.7542], ["O", 0.6542, 0.8031, 0.6568], ["O", 0.6433, 0.1287, 0.9117], ["O", 0.908, 0.5477, 0.7718], ["In", 0.4147, 0.7009, 0.8124], ["Al", 0.5531, 0.2738, 0.7775], ["Al", 0.858, 0.3811, 0.7854], ["Al", 0.341, 0.199, 0.8378], ["Al", 0.8279, 0.972, 0.9434], ["Al", 0.0298, 0.7227, 0.7838], ["O", 0.6171, 0.4314, 0.7584], ["O", 0.3112, 0.3391, 0.6983], ["Al", 0.6799, 0.4176, 0.8849], ["O", 0.8404, 0.6754, 0.6531], ["O", 0.1254, 0.3125, 0.6539], ["O", 0.505, 0.5603, 0.8005], ["O", 0.4782, 0.1609, 0.8531], ["O", 0.3284, 0.2077, 0.6534], ["Al", 0.3131, 0.7387, 0.7421], ["O", 0.9283, 0.5431, 0.7112], ["O", 0.9239, 0.3354, 0.9003], ["O", 0.3991, 0.6436, 0.9609], ["O", 0.3657, 0.8487, 0.8415], ["O", 0.6582, 0.3129, 0.6532], ["Al", 0.623, 0.3097, 0.8341], ["Al", 0.0998, 0.5114, 0.8229], ["Al", 0.9765, 0.3229, 0.6672], ["O", 0.2332, 0.3426, 0.9598], ["O", 0.574, 0.5373, 0.9608], ["O", 0.2815, 0.1125, 0.9611], ["Al", 0.6975, 0.6787, 0.6721], ["O", 0.4744, 0.0468, 0.9598], ["Al", 0.6914, 0.4827, 0.944], ["O", 0.8914, 0.9511, 0.8479], ["O", 0.6357, 0.0505, 0.7058], ["O", 0.4284, 0.7615, 0.7706], ["O", 0.1891, 0.8084, 0.6532], ["Al", 0.5036, 0.0719, 0.7252], ["O", 0.7667, 0.7241, 0.8733], ["O", 0.9968, 0.0312, 0.9612], ["O", 0.9785, 0.8073, 0.7538], ["O", 0.1762, 0.8208, 0.9621], ["O", 0.1712, 0.7597, 0.7559], ["O", 0.3425, 0.9058, 0.7188], ["In", 0.8375, 0.8577, 0.7738], ["In", 0.3713, 0.8389, 0.6761], ["Al", 0.9894, 0.9441, 0.6897], ["O", 0.0131, 0.2201, 0.8523], ["Al", 0.2317, 0.3623, 0.7825], ["O", 0.6666, 0.8661, 0.9651], ["Al", 0.0803, 0.496, 0.8979], ["O", 0.4538, 0.7447, 0.71], ["O", 0.7492, 0.1212, 0.8555], ["Al", 0.179, 0.198, 0.6703], ["In", 0.3438, 0.5412, 0.6912], ["O", 0.7555, 0.793, 0.928], ["O", 0.826, 0.0147, 0.7443], ["In", 0.1836, 0.2876, 0.8796], ["O", 0.8586, 0.0554, 0.9079], ["Al", 0.9389, 0.1944, 0.7382], ["Al", 0.0126, 0.4613, 0.7271], ["In", 0.6721, 0.8835, 0.7137], ["Al", 0.799, 0.007, 0.8707], ["O", 0.0378, 0.0248, 0.6545], ["Al", 0.2261, 0.2345, 0.7314], ["O", 0.0723, 0.8051, 0.8582], ["O", 0.8126, 0.1853, 0.6554], ["In", 0.5186, 0.3561, 0.6788], ["O", 0.0886, 0.1178, 0.7045], ["O", 0.6707, 0.6973, 0.752], ["O", 0.5698, 0.3321, 0.9163], ["O", 0.4942, 0.611, 0.9131], ["Al", 0.3277, 0.5017, 0.9356], ["O", 0.6213, 0.4613, 0.8523], ["Al", 0.5876, 0.7095, 0.8808], ["In", 0.0046, 0.6647, 0.6742], ["O", 0.2165, 0.0741, 0.7478]]}, "structure_after_r2scan": {"lattice_angstrom": [[9.567, 5.524, 0.0], [-9.567, 5.524, 0.0], [0.0, 0.0, 45.673]], "sites_fractional": [["Ga", 0.9979, 0.4988, 0.6132], ["Ga", 0.1692, 0.8323, 0.6139], ["Ga", 0.9991, 0.9989, 0.6145], ["Ga", 0.1593, 0.3306, 0.6126], ["Ga", 0.3286, 0.6607, 0.6157], ["Ga", 0.3316, 0.1707, 0.6143], ["Ga", 0.5003, 0.5022, 0.6142], ["Ga", 0.6597, 0.8289, 0.6164], ["Ga", 0.4976, 0.0002, 0.6123], ["Ga", 0.6652, 0.3324, 0.6138], ["Ga", 0.8308, 0.6675, 0.6126], ["Ga", 0.8231, 0.162, 0.6144], ["N", 0.1654, 0.6633, 0.5997], ["N", 0.331, 0.0029, 0.6004], ["N", 0.1629, 0.1663, 0.5995], ["N", 0.3295, 0.4964, 0.6009], ["N", 0.4939, 0.8295, 0.6008], ["N", 0.4995, 0.3351, 0.6], ["N", 0.6653, 0.6676, 0.5993], ["N", 0.8293, 0.9976, 0.6018], ["N", 0.6633, 0.1655, 0.5989], ["N", 0.8321, 0.5002, 0.6001], ["N", 0.0018, 0.8338, 0.6004], ["N", 0.9922, 0.3291, 0.5999], ["Ga", 0.1671, 0.6662, 0.5574], ["Ga", 0.3329, 0.0007, 0.5576], ["Ga", 0.1663, 0.1665, 0.5573], ["Ga", 0.3333, 0.5, 0.5578], ["Ga", 0.4994, 0.8322, 0.558], ["Ga", 0.5001, 0.3338, 0.5577], ["Ga", 0.6664, 0.6671, 0.5573], ["Ga", 0.8324, 0.9994, 0.5584], ["Ga", 0.6666, 0.1668, 0.5569], ["Ga", 0.8331, 0.5, 0.5574], ["Ga", 0.0006, 0.8337, 0.5576], ["Ga", 0.9986, 0.3326, 0.5573], ["N", 0.0, 0.5, 0.5434], ["N", 0.1667, 0.8333, 0.5434], ["N", 0.0, 0.0, 0.5434], ["N", 0.1667, 0.3333, 0.5434], ["N", 0.3333, 0.6667, 0.5434], ["N", 0.3333, 0.1667, 0.5434], ["N", 0.5, 0.5, 0.5434], ["N", 0.6667, 0.8333, 0.5434], ["N", 0.5, 0.0, 0.5434], ["N", 0.6667, 0.3333, 0.5434], ["N", 0.8333, 0.6667, 0.5434], ["N", 0.8333, 0.1667, 0.5434], ["Ga", 0.0, 0.5, 0.5006], ["Ga", 0.1667, 0.8333, 0.5006], ["Ga", 0.0, 0.0, 0.5006], ["Ga", 0.1667, 0.3333, 0.5006], ["Ga", 0.3333, 0.6667, 0.5006], ["Ga", 0.3333, 0.1667, 0.5006], ["Ga", 0.5, 0.5, 0.5006], ["Ga", 0.6667, 0.8333, 0.5006], ["Ga", 0.5, 0.0, 0.5006], ["Ga", 0.6667, 0.3333, 0.5006], ["Ga", 0.8333, 0.6667, 0.5006], ["Ga", 0.8333, 0.1667, 0.5006], ["N", 0.1667, 0.6667, 0.4866], ["N", 0.3333, 1.0, 0.4866], ["N", 0.1667, 0.1667, 0.4866], ["N", 0.3333, 0.5, 0.4866], ["N", 0.5, 0.8333, 0.4866], ["N", 0.5, 0.3333, 0.4866], ["N", 0.6667, 0.6667, 0.4866], ["N", 0.8333, 1.0, 0.4866], ["N", 0.6667, 0.1667, 0.4866], ["N", 0.8333, 0.5, 0.4866], ["N", 0.0, 0.8333, 0.4866], ["N", 1.0, 0.3333, 0.4866], ["Ga", 0.1667, 0.6667, 0.4437], ["Ga", 0.3333, 1.0, 0.4437], ["Ga", 0.1667, 0.1667, 0.4437], ["Ga", 0.3333, 0.5, 0.4437], ["Ga", 0.5, 0.8333, 0.4437], ["Ga", 0.5, 0.3333, 0.4437], ["Ga", 0.6667, 0.6667, 0.4437], ["Ga", 0.8333, 1.0, 0.4437], ["Ga", 0.6667, 0.1667, 0.4437], ["Ga", 0.8333, 0.5, 0.4437], ["Ga", 0.0, 0.8333, 0.4437], ["Ga", 1.0, 0.3333, 0.4437], ["N", 0.0, 0.5, 0.4297], ["N", 0.1667, 0.8333, 0.4297], ["N", 0.0, 0.0, 0.4297], ["N", 0.1667, 0.3333, 0.4297], ["N", 0.3333, 0.6667, 0.4297], ["N", 0.3333, 0.1667, 0.4297], ["N", 0.5, 0.5, 0.4297], ["N", 0.6667, 0.8333, 0.4297], ["N", 0.5, 0.0, 0.4297], ["N", 0.6667, 0.3333, 0.4297], ["N", 0.8333, 0.6667, 0.4297], ["N", 0.8333, 0.1667, 0.4297], ["Ga", 0.0, 0.5, 0.3869], ["Ga", 0.1667, 0.8333, 0.3869], ["Ga", 0.0, 0.0, 0.3869], ["Ga", 0.1667, 0.3333, 0.3869], ["Ga", 0.3333, 0.6667, 0.3869], ["Ga", 0.3333, 0.1667, 0.3869], ["Ga", 0.5, 0.5, 0.3869], ["Ga", 0.6667, 0.8333, 0.3869], ["Ga", 0.5, 0.0, 0.3869], ["Ga", 0.6667, 0.3333, 0.3869], ["Ga", 0.8333, 0.6667, 0.3869], ["Ga", 0.8333, 0.1667, 0.3869], ["N", 0.1667, 0.6667, 0.3728], ["N", 0.3333, 1.0, 0.3728], ["N", 0.1667, 0.1667, 0.3728], ["N", 0.3333, 0.5, 0.3728], ["N", 0.5, 0.8333, 0.3728], ["N", 0.5, 0.3333, 0.3728], ["N", 0.6667, 0.6667, 0.3728], ["N", 0.8333, 1.0, 0.3728], ["N", 0.6667, 0.1667, 0.3728], ["N", 0.8333, 0.5, 0.3728], ["N", 0.0, 0.8333, 0.3728], ["N", 1.0, 0.3333, 0.3728], ["H", 0.3333, 1.0, 0.3505], ["H", 0.1667, 0.1667, 0.3505], ["H", 0.3333, 0.5, 0.3505], ["H", 0.5, 0.8333, 0.3505], ["H", 0.6667, 0.6667, 0.3505], ["H", 0.6667, 0.1667, 0.3505], ["H", 0.8333, 0.5, 0.3505], ["H", 0.0, 0.8333, 0.3505], ["H", 1.0, 0.3333, 0.3505], ["Ga", 0.0038, 0.5015, 0.9978], ["Ga", 0.1697, 0.8302, 0.0023], ["Ga", 0.0006, 0.0023, 0.0013], ["Ga", 0.1772, 0.3396, 0.9996], ["Ga", 0.3408, 0.6661, 0.9989], ["Ga", 0.3306, 0.162, 0.0006], ["Ga", 0.5095, 0.5038, 0.0004], ["Ga", 0.6678, 0.8416, 0.0044], ["Ga", 0.5004, 0.0059, 0.9989], ["Ga", 0.6732, 0.334, 0.0026], ["Ga", 0.8379, 0.666, 0.0005], ["Ga", 0.837, 0.1682, 0.9975], ["N", 0.1733, 0.6643, 0.014], ["N", 0.3342, 0.9999, 0.015], ["N", 0.1686, 0.1692, 0.0143], ["N", 0.3421, 0.5021, 0.0145], ["N", 0.4964, 0.838, 0.0143], ["N", 0.5004, 0.3312, 0.0132], ["N", 0.6733, 0.6728, 0.0148], ["N", 0.8377, 0.0063, 0.0153], ["N", 0.6704, 0.1649, 0.0136], ["N", 0.8383, 0.5004, 0.0154], ["N", 0.0028, 0.8354, 0.0139], ["N", 0.0051, 0.3342, 0.0119], ["Ga", 0.1675, 0.6653, 0.0565], ["Ga", 0.3339, 0.0001, 0.0573], ["Ga", 0.167, 0.1675, 0.0569], ["Ga", 0.3343, 0.5004, 0.0569], ["Ga", 0.4977, 0.8338, 0.057], ["Ga", 0.4995, 0.333, 0.0567], ["Ga", 0.6678, 0.6671, 0.0573], ["Ga", 0.8346, 0.0021, 0.0574], ["Ga", 0.6673, 0.1654, 0.0566], ["Ga", 0.8349, 0.5004, 0.0572], ["Ga", 0.9999, 0.8335, 0.0569], ["Ga", 0.0004, 0.3335, 0.0556], ["N", 0.0, 0.5, 0.0709], ["N", 0.1667, 0.8333, 0.0709], ["N", 0.0, 0.0, 0.0709], ["N", 0.1667, 0.3333, 0.0709], ["N", 0.3333, 0.6667, 0.0709], ["N", 0.3333, 0.1667, 0.0709], ["N", 0.5, 0.5, 0.0709], ["N", 0.6667, 0.8333, 0.0709], ["N", 0.5, 0.0, 0.0709], ["N", 0.6667, 0.3333, 0.0709], ["N", 0.8333, 0.6667, 0.0709], ["N", 0.8333, 0.1667, 0.0709], ["Ga", 0.0, 0.5, 0.1137], ["Ga", 0.1667, 0.8333, 0.1137], ["Ga", 0.0, 0.0, 0.1137], ["Ga", 0.1667, 0.3333, 0.1137], ["Ga", 0.3333, 0.6667, 0.1137], ["Ga", 0.3333, 0.1667, 0.1137], ["Ga", 0.5, 0.5, 0.1137], ["Ga", 0.6667, 0.8333, 0.1137], ["Ga", 0.5, 0.0, 0.1137], ["Ga", 0.6667, 0.3333, 0.1137], ["Ga", 0.8333, 0.6667, 0.1137], ["Ga", 0.8333, 0.1667, 0.1137], ["N", 0.1667, 0.6667, 0.1277], ["N", 0.3333, 1.0, 0.1277], ["N", 0.1667, 0.1667, 0.1277], ["N", 0.3333, 0.5, 0.1277], ["N", 0.5, 0.8333, 0.1277], ["N", 0.5, 0.3333, 0.1277], ["N", 0.6667, 0.6667, 0.1277], ["N", 0.8333, 1.0, 0.1277], ["N", 0.6667, 0.1667, 0.1277], ["N", 0.8333, 0.5, 0.1277], ["N", 0.0, 0.8333, 0.1277], ["N", 1.0, 0.3333, 0.1277], ["Ga", 0.1667, 0.6667, 0.1706], ["Ga", 0.3333, 1.0, 0.1706], ["Ga", 0.1667, 0.1667, 0.1706], ["Ga", 0.3333, 0.5, 0.1706], ["Ga", 0.5, 0.8333, 0.1706], ["Ga", 0.5, 0.3333, 0.1706], ["Ga", 0.6667, 0.6667, 0.1706], ["Ga", 0.8333, 1.0, 0.1706], ["Ga", 0.6667, 0.1667, 0.1706], ["Ga", 0.8333, 0.5, 0.1706], ["Ga", 0.0, 0.8333, 0.1706], ["Ga", 1.0, 0.3333, 0.1706], ["N", 0.0, 0.5, 0.1846], ["N", 0.1667, 0.8333, 0.1846], ["N", 0.0, 0.0, 0.1846], ["N", 0.1667, 0.3333, 0.1846], ["N", 0.3333, 0.6667, 0.1846], ["N", 0.3333, 0.1667, 0.1846], ["N", 0.5, 0.5, 0.1846], ["N", 0.6667, 0.8333, 0.1846], ["N", 0.5, 0.0, 0.1846], ["N", 0.6667, 0.3333, 0.1846], ["N", 0.8333, 0.6667, 0.1846], ["N", 0.8333, 0.1667, 0.1846], ["Ga", 0.0, 0.5, 0.2275], ["Ga", 0.1667, 0.8333, 0.2275], ["Ga", 0.0, 0.0, 0.2275], ["Ga", 0.1667, 0.3333, 0.2275], ["Ga", 0.3333, 0.6667, 0.2275], ["Ga", 0.3333, 0.1667, 0.2275], ["Ga", 0.5, 0.5, 0.2275], ["Ga", 0.6667, 0.8333, 0.2275], ["Ga", 0.5, 0.0, 0.2275], ["Ga", 0.6667, 0.3333, 0.2275], ["Ga", 0.8333, 0.6667, 0.2275], ["Ga", 0.8333, 0.1667, 0.2275], ["N", 0.1667, 0.6667, 0.2415], ["N", 0.3333, 1.0, 0.2415], ["N", 0.1667, 0.1667, 0.2415], ["N", 0.3333, 0.5, 0.2415], ["N", 0.5, 0.8333, 0.2415], ["N", 0.5, 0.3333, 0.2415], ["N", 0.6667, 0.6667, 0.2415], ["N", 0.8333, 1.0, 0.2415], ["N", 0.6667, 0.1667, 0.2415], ["N", 0.8333, 0.5, 0.2415], ["N", 0.0, 0.8333, 0.2415], ["N", 1.0, 0.3333, 0.2415], ["H", 0.3333, 1.0, 0.2638], ["H", 0.1667, 0.1667, 0.2638], ["H", 0.3333, 0.5, 0.2638], ["H", 0.5, 0.8333, 0.2638], ["H", 0.6667, 0.6667, 0.2638], ["H", 0.6667, 0.1667, 0.2638], ["H", 0.8333, 0.5, 0.2638], ["H", 0.0, 0.8333, 0.2638], ["H", 1.0, 0.3333, 0.2638], ["O", 0.0687, 0.4917, 0.8599], ["O", 0.2179, 0.4959, 0.8034], ["O", 0.1054, 0.6741, 0.8124], ["O", 0.9297, 0.3673, 0.8159], ["O", 0.1694, 0.9272, 0.8005], ["O", 0.524, 0.1967, 0.6984], ["Al", 0.6352, 0.1577, 0.6731], ["O", 0.8253, 0.1456, 0.957], ["O", 0.172, 0.161, 0.9098], ["O", 0.5223, 0.5248, 0.6542], ["Al", 0.5792, 0.7031, 0.946], ["O", 0.6478, 0.5556, 0.7011], ["O", 0.1027, 0.6598, 0.9088], ["O", 0.5087, 0.0095, 0.6525], ["Al", 0.0198, 0.0982, 0.8319], ["Al", 0.5255, 0.5428, 0.7632], ["Al", 0.1502, 0.0597, 0.7841], ["O", 0.8979, 0.3304, 0.7543], ["Al", 0.8127, 0.1887, 0.9196], ["O", 0.3177, 0.6476, 0.6565], ["O", 0.8513, 0.6352, 0.9611], ["O", 0.6781, 0.3369, 0.9623], ["Al", 0.8943, 0.8004, 0.8454], ["O", 0.9852, 0.0383, 0.7952], ["O", 0.0113, 0.8166, 0.9184], ["Al", 0.1954, 0.8393, 0.8297], ["O", 0.161, 0.0942, 0.8482], ["Al", 0.2973, 0.9762, 0.944], ["O", 0.8813, 0.7487, 0.8092], ["O", 0.2301, 0.2283, 0.8002], ["O", 0.4813, 0.6418, 0.8491], ["O", 0.7819, 0.5554, 0.9102], ["Al", 0.0231, 0.6742, 0.9433], ["O", 0.9712, 0.3106, 0.7056], ["O", 0.9948, 0.485, 0.6542], ["O", 0.7514, 0.3581, 0.8608], ["O", 0.2035, 0.4568, 0.9071], ["In", 0.7926, 0.6037, 0.7357], ["O", 0.8036, 0.8328, 0.6978], ["O", 0.0231, 0.5268, 0.9589], ["O", 0.6058, 0.8794, 0.8806], ["Al", 0.1595, 0.1651, 0.9459], ["Al", 0.8839, 0.3052, 0.8554], ["O", 0.3522, 0.4148, 0.7527], ["O", 0.1868, 0.5708, 0.7236], ["Al", 0.8383, 0.7349, 0.9082], ["O", 0.6819, 0.2995, 0.7998], ["O", 0.4864, 0.1358, 0.7592], ["Al", 0.1491, 0.8922, 0.7341], ["In", 0.5147, 0.0183, 0.8697], ["Al", 0.137, 0.8245, 0.8936], ["O", 0.3431, 0.362, 0.8517], ["O", 0.0649, 0.8563, 0.6998], ["O", 0.3047, 0.9505, 0.9063], ["O", 0.4782, 0.3215, 0.8102], ["Al", 0.4899, 0.4946, 0.8337], ["Al", 0.5718, 0.2027, 0.9366], ["O", 0.0987, 0.2625, 0.754], ["O", 0.6459, 0.8015, 0.6553], ["O", 0.6369, 0.1339, 0.9114], ["O", 0.8967, 0.5531, 0.772], ["In", 0.4068, 0.7047, 0.8121], ["Al", 0.5471, 0.2893, 0.7772], ["Al", 0.8482, 0.3872, 0.7855], ["Al", 0.3288, 0.2101, 0.8346], ["Al", 0.8217, 0.9752, 0.9435], ["Al", 0.0202, 0.7277, 0.7838], ["O", 0.6108, 0.4461, 0.7579], ["O", 0.3028, 0.34, 0.6978], ["Al", 0.6731, 0.423, 0.8851], ["O", 0.8356, 0.679, 0.6531], ["O", 0.1182, 0.312, 0.6538], ["O", 0.4983, 0.572, 0.7993], ["O", 0.463, 0.1633, 0.8501], ["O", 0.3232, 0.2087, 0.6533], ["Al", 0.3014, 0.7431, 0.7421], ["O", 0.9164, 0.5442, 0.7109], ["O", 0.9167, 0.3372, 0.9], ["O", 0.3929, 0.6443, 0.9606], ["O", 0.3549, 0.8529, 0.8417], ["O", 0.6534, 0.312, 0.6533], ["Al", 0.6139, 0.3163, 0.8341], ["Al", 0.0902, 0.5145, 0.8227], ["Al", 0.9703, 0.3232, 0.6675], ["O", 0.2282, 0.3441, 0.9593], ["O", 0.5709, 0.5402, 0.9608], ["O", 0.2772, 0.1144, 0.9608], ["Al", 0.6901, 0.6819, 0.6717], ["O", 0.4701, 0.0494, 0.9595], ["Al", 0.6877, 0.4862, 0.944], ["O", 0.8726, 0.9509, 0.8475], ["O", 0.6239, 0.0475, 0.7068], ["O", 0.4172, 0.7706, 0.7707], ["O", 0.1852, 0.8093, 0.6535], ["Al", 0.4937, 0.0754, 0.7257], ["O", 0.7601, 0.7294, 0.8742], ["O", 0.992, 0.0339, 0.961], ["O", 0.9658, 0.8124, 0.7541], ["O", 0.1734, 0.8222, 0.9618], ["O", 0.1576, 0.7615, 0.7554], ["O", 0.3323, 0.9087, 0.719], ["In", 0.8282, 0.8642, 0.7755], ["In", 0.3679, 0.8403, 0.6765], ["Al", 0.9783, 0.946, 0.6894], ["O", 0.0025, 0.2254, 0.8521], ["Al", 0.2278, 0.3687, 0.7815], ["O", 0.6591, 0.8693, 0.9651], ["Al", 0.0744, 0.4972, 0.8976], ["O", 0.442, 0.7445, 0.711], ["O", 0.7364, 0.1212, 0.8553], ["Al", 0.1732, 0.198, 0.6699], ["In", 0.3299, 0.5402, 0.6929], ["O", 0.7518, 0.7958, 0.9291], ["O", 0.8182, 0.0206, 0.7459], ["In", 0.1759, 0.2864, 0.8789], ["O", 0.8482, 0.0561, 0.9078], ["Al", 0.9296, 0.199, 0.739], ["Al", 0.0009, 0.4637, 0.727], ["In", 0.66, 0.8792, 0.7176], ["Al", 0.781, 0.0048, 0.8713], ["O", 0.0328, 0.0252, 0.6542], ["Al", 0.2146, 0.2356, 0.7305], ["O", 0.0645, 0.8131, 0.8583], ["O", 0.8075, 0.1849, 0.6555], ["In", 0.5148, 0.359, 0.6789], ["O", 0.079, 0.1201, 0.7038], ["O", 0.6595, 0.714, 0.7513], ["O", 0.5632, 0.3364, 0.9164], ["O", 0.4881, 0.6121, 0.9131], ["Al", 0.3216, 0.503, 0.9351], ["O", 0.6143, 0.469, 0.8534], ["Al", 0.5771, 0.7099, 0.8806], ["In", 0.9991, 0.6668, 0.6742], ["O", 0.2046, 0.0752, 0.7469]]}, "definitions": "The barrier for holes is the channel's valence edge less the insulator's, and that for electrons is the insulator's conduction edge less the channel's. By our own rule, the glass's valence edge passes over one filled level for every 20 anions, which in oxides usually puts it 0.2 to 0.7 eV under the highest, and with nitrogen can put it further. Its conduction edge passes over up to as many empty levels that are spread over fewer than ten atoms.", "run_times": ["r²SCAN and HSE06 on the channel's crystal (4 atoms): 11 s on 16 vCPUs (Intel Xeon).", "melt, quench and vibrations of the glass with PET-MAD, 6 runs (125 atoms): 2,620 to 3,454 s each on 4 vCPUs (AMD EPYC).", "r²SCAN relaxation of the glass in the DFT code, 6 runs (125 atoms): 129 to 639 s each on 16 vCPUs (AMD EPYC, Intel Xeon).", "levels of the glass in the DFT code, once with HSE06 and twice with dielectric-dependent PBE0, 6 runs (125 atoms): 150 to 293 s each on 16 vCPUs (AMD EPYC, Intel Xeon).", "melt and quench of the insulator on the channel with PET-MAD, 10 runs (302 atoms): 813 to 5,511 s each on 16 vCPUs (AMD EPYC, Intel Xeon).", "r²SCAN relaxation of the stack in the DFT code, 10 runs (392 atoms): 219 to 1,304 s each on 16 vCPUs (AMD EPYC, Intel Xeon)."]}